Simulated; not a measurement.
{"formula": "Pt5AlSn", "space_group": "P4/mmm", "property": "Mössbauer parameters", "of": {"nucleus": "119Sn"}, "method": {"name": "r²SCAN", "program": "dft", "known_error": "In our tests its isomer shifts missed 27 measured ones by 0.12 mm/s on average, and its splittings were typically a quarter off, and too large for tin(II)."}, "notes": ["The parameters are for atoms at rest. Velocities are for the γ ray of 23.87 keV. The splitting has the sign of eQVzz, for the excited level's tabulated quadrupole moment Q of −132 mb (Stone, IAEA, INDC(NDS)-0833, 2021).", "The isomer shift is against CaSnO₃ or SnO₂, from the density at the nucleus by a straight line that is fitted to the measured shifts of 27 sites. How well it ranks similar crystals hasn't been tested.", "Spin–orbit coupling is left out, which can move the gradients at and beside Pt and Sn. In our tests it moved some heavy elements' by next to nothing, and Bi's in Bi₂Se₃ by over half."], "structure": {"cell": {"a": 3.93, "c": 7.573}, "sites": [["Pt", "1a", 0, 0, 0], ["Pt", "4i", 0, 0.5, 0.2506], ["Al", "1c", 0.5, 0.5, 0], ["Sn", "1b", 0, 0, 0.5]], "relaxed_in": "r²SCAN", "starting_structure": "a guess, made by putting other elements into a known structure and scaling its cell"}, "values": {"sites": {"Sn": {"isomer_shift_mm_per_s": 1.38, "quadrupole_splitting_mm_per_s": 0.54, "Vzz_1e21_V_per_m2": -6.51, "asymmetry": 0, "Vzz_axis": "along c"}}}, "ground_state": {"method": "r²SCAN", "program": "dft", "energy_above_hull_meV_per_atom": 44, "magnetic_order": "none"}, "notes_on_the_results": {"notes": ["By Löwdin's projections, Sn's valence shell holds 1.40 s and 2.80 p electrons, of which the p orbital along the axis of Vzz holds 0.99 electrons, and the two across it 0.90 each on average. These counts move charge from anions to cations, so they compare only between sites with like neighbours, and to about 0.03 electron. In our tests an imbalance of under 0.2 electron followed the gradient poorly. In a few test crystals an s electron was worth about +3.6 mm/s of shift, and a p electron −0.4."]}, "run_times": {"this_property": ["r²SCAN single point with electric field gradients (7 atoms, 3,388 k-points): 14 s on 16 vCPUs (AMD EPYC).", "r²SCAN single point with electric field gradients (7 atoms, 1,536 k-points): 23 s on 4 vCPUs (AMD EPYC).", "r²SCAN single point (7 atoms, 810 k-points): 17 s on 4 vCPUs (AMD EPYC).", "Together these used 6.4 vCPU-minutes."]}}